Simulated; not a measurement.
{"formula": "C9H18ClN", "space_group": "P2_1", "property": "band gap", "method": {"name": "HSE06, without phonons or spin–orbit coupling, but for the values that name the coupling", "program": "dft", "known_error": "In our tests on crystals of molecules or rare-gas atoms, HSE06's gap was 2 to 4.6 eV narrower than our G₀W₀'s and 3.8 narrower than one measured band gap, though 0.3 above one edge of absorption."}, "notes": ["Coordinates of k are in the reciprocal axes of the conventional cell."], "values": {"band_gap_eV": 6.72, "gap_type": "indirect, but nearly direct", "valence_top_at": "zone-boundary point k = (0.5, 0, −0.5)", "conduction_bottom_at": "Γ", "least_direct_gap_eV": 6.73, "least_direct_gap_at": "Γ", "band_gap_with_spin_orbit_eV": 6.71}, "structure": {"cell": {"a": 5.941, "b": 10.21, "c": 7.784, "beta": 96.29}, "sites": [["C", "2a", -0.0009, 0, 0.1195], ["C", "2a", 0.0574, 0.1471, 0.1151], ["C", "2a", 0.191, 0.578, 0.6272], ["C", "2a", 0.159, 0.5275, 0.1939], ["C", "2a", 0.2013, 0.6688, 0.9292], ["C", "2a", 0.1349, 0.9276, 0.4142], ["C", "2a", 0.2145, 0.5281, 0.0075], ["C", "2a", 0.3124, 0.6707, 0.7621], ["C", "2a", 0.4272, 0.4479, -0.0031], ["H", "2a", 0.0021, 0.5785, 0.2133], ["H", "2a", 0.0631, 0.6307, 0.5428], ["H", "2a", 0.1734, 0.3843, 0.7107], ["H", "2a", 0.1195, 0.926, 0.0865], ["H", "2a", 0.1399, 0.1908, 0.2338], ["H", "2a", 0.1542, 0.1695, 0.0078], ["H", "2a", 0.0753, 0.9015, 0.5369], ["H", "2a", 0.1471, 0.4267, 0.24], ["H", "2a", 0.2617, 0.7479, 0.0165], ["H", "2a", 0.3075, 0.5315, 0.5474], ["H", "2a", 0.2158, 0.8434, 0.3607], ["H", "2a", 0.3068, 0.7688, 0.706], ["H", "2a", 0.2513, 0.0101, 0.4335], ["H", "2a", 0.298, 0.5756, 0.2733], ["H", "2a", 0.4022, 0.3483, 0.042], ["H", "2a", 0.4791, 0.44, 0.8671], ["H", "2a", 0.4913, 0.6455, 0.7878], ["H", "2a", 0.4343, 0.9919, 0.9179], ["N", "2a", 0.0659, 0.4671, 0.7052], ["Cl", "2a", 0.3387, 0.2301, 0.6234]], "relaxed_in": "r²SCAN+rVV10", "starting_structure": "a measured one from the Crystallography Open Database"}, "ground_state": {"method": "r²SCAN+rVV10", "program": "dft", "energy_above_hull_meV_per_atom": 127, "band_gap_eV": 5.76, "magnetic_order": "none"}, "notes_on_the_results": {"notes": ["The gap with spin–orbit coupling is HSE06's, less the 0.01 eV that the coupling takes from the gap in r²SCAN on this structure.", "The remaining notes are on the crystal's structure and ground state.", "Its volume ends 5% smaller than in the measured structure from which it began. The calculation leaves out thermal and zero-point expansion."]}, "run_times": {"this_property": ["HSE06 single point with band energies (58 atoms, 12 k-points, bands at 6 k-points): 27 s on 16 vCPUs (AMD EPYC).", "r²SCAN single point, 2 runs (58 atoms): 8 s (24 k-points) and 19 s (80 k-points) on 16 vCPUs (AMD EPYC).", "r²SCAN single point with band energies, 2 runs (58 atoms, 24 k-points): 12 s (bands at 20 k-points) and 27 s (bands at 75 k-points) on 16 vCPUs (AMD EPYC).", "r²SCAN+SOC single point with band energies (58 atoms, 24 k-points, with a search for the band edges over many further k-points): 90 s on 16 vCPUs (AMD EPYC).", "Together these used 49 vCPU-minutes.", "Of these, the runs added for a study of the band edges with spin–orbit coupling (methods run: r²SCAN, r²SCAN+SOC) used 42 vCPU-minutes.", "A calculation may also rest on runs that weren't added for it."]}}